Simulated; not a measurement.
{"formula": "Tl2AgIrCl6", "space_group": "Fm-3m", "property": "relaxed structure and formation energy", "method": {"name": "r²SCAN+rVV10", "program": "our DFT code"}, "notes": ["A learned potential took the relaxation's first steps, and DFT finished it. No distortion of lower symmetry was looked for, except any that an order of spins or orbitals brings, so the crystal may be unstable against one.", "The values with spin–orbit coupling rest on a further run, with no atom moved. All the others leave it out. In our tests on six compounds, our DFT code and VASP differed by 0.01 eV per atom on average in the coupling's effect on the formation energy.", "The hull is built from a list of measured and predicted phases of these elements, in the same method. Most of those were relaxed by a learned potential and then loosely by DFT, which in a few left the potential's cell as it was.", "In our tests the cohesive energies of 22 transition metals missed by 0.4 eV per atom on average, and a compound carries its elements' errors in proportion.", "Without spin–orbit coupling, which lowers free atoms of Tl, Pb, Bi and Po, the cohesive energy is too high.", "The formation energy is relative to hcp Tl, fcc Ag, fcc Ir and Cl₂ molecules.", "Our list of phases has no other structure of this formula, so none was compared.", "r²SCAN+rVV10 puts Cu's and Ag's filled d levels too high, so such a compound's gap is typically 1 to 2 eV too narrow, and can close.", "With spin–orbit coupling a gap in r²SCAN+rVV10 is usually too narrow, so it needn't be nearer the real one than the gap without."], "structure": {"cell": {"a": 9.929}, "sites": [["Tl", "8c", 0.25, 0.25, 0.25], ["Ag", "4a", 0, 0, 0], ["Ir", "4b", 0.5, 0.5, 0.5], ["Cl", "24e", 0.2635, 0, 0]], "relaxed_in": "r²SCAN+rVV10", "before_relaxation": {"source": "a calculated one from the Alexandria database", "space_group": "Fm-3m", "cell": {"a": 10.123}, "sites": [["Tl", "8c", 0.25, 0.25, 0.25], ["Ag", "4a", 0, 0, 0], ["Ir", "4b", 0.5, 0.5, 0.5], ["Cl", "24e", 0.2656, 0, 0]]}}, "values": {"formation_energy_eV_per_atom": -0.93, "energy_above_hull_meV_per_atom": 18, "cohesive_energy_eV_per_atom": 3.26, "band_gap_eV": 1.12, "gap_is_direct": true, "least_direct_gap_eV": 1.12, "density_g_per_cm3": 6.25, "volume_Å3_per_atom": 24.47, "magnetic_order": "none", "formation_energy_with_spin_orbit_eV_per_atom": -0.898, "band_gap_with_spin_orbit_eV": 0.89, "least_direct_gap_with_spin_orbit_eV": 0.89, "dimensions_of_bonding": 3, "is_polar": false, "nearest_neighbours_Å": {"Ir–Cl": 2.35, "Ag–Cl": 2.62, "Tl–Cl": 3.51}, "neighbours": {"Tl": "12 Cl at 3.51 Å [TlCl₁₂ cuboctahedron]", "Ag": "6 Cl at 2.62 Å [AgCl₆ octahedron]", "Ir": "6 Cl at 2.35 Å [IrCl₆ octahedron]", "Cl": "1 Ir at 2.35 Å, 1 Ag at 2.62 Å (Ir–Cl–Ag 180°) and 4 Tl at 3.51 Å"}, "lowest_mixture_of_other_formulas": [{"formula": "Tl3Ir2Cl9", "space_group": "P6_3/mmc", "share_of_atoms": 0.467, "formation_energy_eV_per_atom": -0.982, "structure_is_by_analogy": true}, {"formula": "Tl3IrCl6", "space_group": "P2_1/c", "share_of_atoms": 0.333, "formation_energy_eV_per_atom": -1.067, "structure_is_by_analogy": true}, {"formula": "AgCl", "space_group": "Fm-3m", "share_of_atoms": 0.2, "formation_energy_eV_per_atom": -0.673, "structure_is_from": "the Materials Project"}], "energy_above_that_mixture_meV_per_atom": 18}, "notes_on_the_results": {"notes": ["Through its 12 Cl, Tl shares faces with 6 Tl, 4 Ag and 4 Ir, and corners with 12 Tl. Through its 6 Cl, Ag shares faces with 8 Tl, and corners with 6 Ir. Through its 6 Cl, Ir shares faces with 8 Tl, and corners with 6 Ag.", "No moments survive from a start with parallel spins.", "The band gap is direct, at X. The valence bands are as high at a point near k = (1, 0.32, 0.09), to within 0.01 eV. Here k is in the reciprocal axes of the conventional cell."], "on_the_method": {"known_error": "On compounds with a large volume per atom in our tests, it missed measured formation enthalpies by 0.06 eV per atom and volumes by 1.7% on average. Its competing phases and elements may have used any of our builds. Put on one zero, their energies agreed within 0.13 meV per atom in nine of ten, but about one magnetic run in fifty ended in another state."}}, "run_times": {"relaxation_and_ground_state": ["The learned potential PET-MAD, first guess at the structure, which DFT may not use (10 atoms): 7 s on 4 vCPUs (AMD EPYC).", "Our DFT code, r²SCAN+rVV10 single point, 2 runs (10 atoms): 7 s (3×3×3 k-mesh) and 13 s (4×4×4 k-mesh, spin-polarised) on 4 vCPUs (Intel Xeon).", "Our DFT code, r²SCAN+rVV10 relaxation (10 atoms, 4×4×4 k-mesh, 5 steps): 14 s on 4 vCPUs (Intel Xeon).", "Our DFT code, r²SCAN+rVV10 relaxation (10 atoms, 6×6×6 k-mesh, 2 steps): 9 s on 16 vCPUs (Intel Xeon).", "Our DFT code, r²SCAN+rVV10 single point with band energies, 2 runs (10 atoms, 4×4×4 k-mesh): 7 s (bands at 4 k-points) and 11 s (bands at 20 k-points) on 4 vCPUs (Intel Xeon).", "Our DFT code, r²SCAN+rVV10+SOC single point with band energies, 2 runs (10 atoms, 3×3×3 k-mesh): 6 s (with a search for the band edges over many further k-points) and 10 s (bands at 7 k-points) on 16 vCPUs (Intel Xeon).", "Together these used 11 vCPU-minutes."]}}